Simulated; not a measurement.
{"formula": "Rb2Te3", "space_group": "Pnma", "property": "point defect", "of": {"defect": "F on Te's site", "site": ["Te", "4c", 0.2413, 0.25, 0.7822]}, "method": {"name": "r²SCAN+rVV10 supercell at one k-point, searched from several starting structures in PBEsol, corrected for its size, and set against HSE06's band edges", "program": "VASP 6.6.1, with our DFT code for the band edges and the permittivity, and pydefect 0.10.1 for the correction", "known_error": "Twenty donors' levels were 0.15 eV from measured ones on average, but the seven deeper than 0.1 eV were 0.4 off and the worst 1.4, and localised holes were up to 0.8 eV too deep; formation energies were 0.5 eV off for Schottky and Frenkel pairs, nearly all in halides, and a like calculation of neutral oxygen vacancies was 0.8 eV off."}, "notes": ["Charges from +1 to −1 were calculated, in a supercell of 60 atoms whose images lie 10.6 Å apart. There, at one mean-value k-point, away from Γ, VASP relaxed 13 defect structures with PBEsol, and then, with r²SCAN+rVV10, the best at each charge that the defect held. A relaxation stops, often at its first step in the second functional, once it is predicted to gain under 4 meV more in the first or 8 meV in the second, and that gain is counted. One that runs out of steps may have up to 50 meV left. The size correction (after Kumagai and Oba) uses a static permittivity of 5.3 to 17.6 by axis. Of three sites it is on the one that is lowest at a charge of +1, by 0.06 and 0.64 eV in PBEsol. Its other charges were started only there, and on another site its levels may differ.", "F₂ is taken as no richer than at 1000 K and 1 bar, and all else is at 0 K.", "The remaining notes are on the crystal's structure and ground state.", "Without spin–orbit coupling, a narrow gap in r²SCAN+rVV10 of a compound of Sb, Te, Hg or Tl can be too wide as well as too narrow."], "caution": "Some of these results are doubtful; see the notes after them.", "values": {"host_band_gap_eV": 1.39, "stable_charges": [1, 0, -1], "transition_levels": [{"charges": "+1/0", "above_valence_band_eV": null, "below_conduction_band_eV": null}, {"charges": "0/-1", "above_valence_band_eV": 0.66, "below_conduction_band_eV": 0.72, "kind": "hole localised at the defect"}], "formation_energy_with_fermi_level_at_valence_band_top_eV": {"+1": 0.97, "0": 1.33, "-1": 1.99}, "formation_energy_with_fermi_level_in_mid_gap_eV": 1.3, "growth_for_these_energies": {"favours_the_defect": "most", "chemical_potentials_from_elements_at_0_K_eV": {"F": -3.75, "Te": -0.07}, "in_equilibrium_with": ["solid Rb₂Te₅ from the Materials Project", "solid RbF from the Materials Project"]}, "unpaired_electrons": {"+1": 0, "0": 1, "-1": 0}, "capture_of_a_carrier": {"charge_before": 0, "captures": "electron", "zero_phonon_line_eV": 0.72, "relaxation_energy_eV": 0.35, "mean_phonon_energy_meV": 12, "huang_rhys_factor": 29.4, "classical_barrier_to_nonradiative_capture_eV": 0.1, "emission_peak_if_radiative_eV": 0.37, "emission_width_at_300_K_eV": 0.32}}, "structure": {"cell": {"a": 16.203, "b": 10.618, "c": 4.646}, "sites": [["Rb", "8d", 0.1234, 0.0314, 0.2188], ["Te", "4c", 0.0139, 0.25, 0.7024], ["Te", "4c", 0.2413, 0.25, 0.7822], ["Te", "4c", 0.376, 0.25, 0.1744]], "relaxed_in": "r²SCAN+rVV10", "starting_structure": "a measured one from the Crystallography Open Database"}, "ground_state": {"method": "r²SCAN+rVV10", "program": "our DFT code", "energy_above_hull_meV_per_atom": 0, "magnetic_order": "none"}, "notes_on_the_results": {"notes": ["Aligned by the mean electrostatic potential, HSE06's valence-band top lies 0.29 eV below r²SCAN+rVV10's, and its conduction-band bottom 0.18 eV above r²SCAN+rVV10's, whose gap is 0.92 eV with the supercell's settings. These values leave out spin–orbit coupling, which hardly changes the ground state's gap. Unless it is said below, a deep level stays put while those edges move, so its depth changes by that edge's shift.", "The level (+1/0) isn't settled, since if the localised hole comes out too deep, it comes out too near the valence band. The crossing (+1/−1) doesn't depend on that, and lies 0.51 eV above the valence-band top. At the level (0/−1) the hole is localised on a pair of Te that were 3.96 Å apart. Its energy is taken from the orbital that it empties, in the distorted cell with that orbital filled, since r²SCAN would spread it out, and moves with the valence-band top from r²SCAN to HSE06.", "At a charge of +1, it has 1 Te at 2.29 Å, where Te had 1 Te at 2.84 Å, and lies 1.1 Å off the site. At a charge of −1, it has 3 Rb at 2.57 to 2.61 Å, where Te had 1 Te at 2.84 Å (of which 1 Te is now 3.97 Å away), and lies 1.8 Å off the site. At a charge of 0 the defect has the localised hole. It is shared by two Te, which close from 3.96 to 3.58 Å and hold 44% and 20% of its orbital.", "At a charge of 0 the defect can capture an electron from the conduction-band bottom, which frees 0.72 eV. The atoms then move, by 7.4 amu^½ Å in mass-weighted distance, and give 0.35 eV to phonons, so the emission peaks at 0.37 eV. Of that relaxation, 0.08 eV is the correction for the cell's size, mostly for the ions' polarisation beyond it. The motion and its forces are only those within the cell. By the forces that set off that motion, the phonons' mean energy is 12 meV, and so the Huang–Rhys factor is 29. That makes the band 0.15 eV wide at half its height in the cold, and 0.32 eV at 300 K. The two states' parabolas cross 0.10 eV up, which is the classical barrier to capture without light. Any error in HSE06's gap passes into these energies. Stiff modes rule the phonons' mean energy, so the Huang–Rhys factor is a lower bound. In our tests in GaN, this method's emission peaks were 0.15 to 0.9 eV too low.", "These numbers aren't settled, and are only for information. Counted from the valence-band top, the runs put the level (+1/0) at 0.36 eV.", "The charge 0 is stable by only 0.15 eV, which is within this method's error, so it may not be stable at all. Only the nearest neighbours are listed, so longer bonds may be left out."]}, "run_times": {"this_property": ["Our DFT code, r²SCAN single point, 2 runs (20 atoms): 14 s (16 k-points) and 23 s (48 k-points) on 4 vCPUs.", "Our DFT code, r²SCAN single point with band energies, 4 runs (20 atoms, 36 k-points): from 42 s (bands at 4 k-points) to 93 s (bands at 19 k-points) on 4 vCPUs, summing to 5.1 min.", "Our DFT code, HSE06 single point with band energies (20 atoms, 10 k-points, bands at 4 k-points): 2.5 min on 32 vCPUs (Intel Xeon).", "Our DFT code, r²SCAN single point with band energies (20 atoms, 30 k-points, bands at 4 k-points): 60 s on 4 vCPUs (Intel Xeon).", "Our DFT code, r²SCAN DFPT Γ-point phonons, permittivity and Born charges with their ground state (20 atoms, 36 k-points, 108-point k-mesh for the density and further k-points of its own for the field's response): 11 min on 16 vCPUs (Intel Xeon).", "pydefect, finite-size charge corrections, 28 runs: 2 to 10 s each on 4 vCPUs (AMD EPYC), summing to 1.9 min.", "Its runs, timed or not, include those on the perfect crystal, and any on an element, but not those behind its hull of competing phases."]}}